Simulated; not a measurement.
{"formula": "Sr5Mn2N6", "space_group": "C2/c", "property": "refractive index and optical absorption", "method": {"name": "r²SCAN by independent particles, moved to HSE06's gap, without excitons, local fields, phonons or spin–orbit coupling", "program": "dft", "known_error": "We have no test on magnets, and in our tests on 54 other crystals with direct gaps over 1.2 eV, it missed the refractive index measured below the gap by 3% on average."}, "notes": ["HSE06 can hold up moments and open a false gap in a compound that is really a metal, as many with one d electron or a mixed valence are.", "The onsets share the error of HSE06's gap. In our tests on 44 magnetic insulators of 3d metals, HSE06 missed the measured gap, mostly an edge of absorption, by 0.7 eV on average, and was usually too wide.", "Coordinates of k are in the reciprocal axes of the conventional cell.", "The remaining notes are on the crystal's structure and ground state.", "r²SCAN can choose the wrong magnetic order, or give one to a crystal that really has none."], "caution": "Some of these results are doubtful; see the notes after them.", "structure": {"cell": {"a": 10.217, "b": 6.693, "c": 13.211, "beta": 101.85}, "sites": [["Sr", "4e", 0, 0.1236, 0.25], ["Sr", "8f", 0.0636, 0.2358, 0.9972], ["Sr", "8f", 0.1587, 0.4052, 0.7163], ["Mn", "8f", 0.2281, 0.3878, 0.4332], ["N", "8f", 0.062, 0.4546, 0.374], ["N", "8f", 0.1494, 0.0434, 0.6424], ["N", "8f", 0.2182, 0.0619, 0.4335]], "relaxed_in": "r²SCAN", "starting_structure": "a calculated one from the Materials Project"}, "values": {"refractive_index_at_long_wavelengths": 2.58, "electronic_permittivity": 6.68, "refractive_index_at_589_nm": 2.93, "refractive_index_at_589_nm_by_polarisation": {"at 35° from c": 2.82, "along b": 3.01, "at 23° from a": 2.98}, "birefringence_at_long_wavelengths": 0.118, "birefringence_at_589_nm": 0.193, "abbe_number": null, "onset_of_direct_absorption_at_1_per_μm_eV": 1.61, "onset_above_band_gap_eV": 0.1, "onset_of_direct_absorption_at_10_per_μm_eV": 2.28, "direct_absorption_at_589_nm_per_μm": 6.1, "efficiency_of_an_ideal_solar_cell_0.5_μm_thick_by_direct_absorption_percent": 27.7}, "ground_state": {"method": "r²SCAN", "program": "dft", "energy_above_hull_meV_per_atom": 50, "magnetic_order": "antiferromagnetic"}, "notes_on_the_results": {"notes": ["Every transition is moved up by 1.05 eV, which makes the least direct gap 1.59 eV, as in HSE06. The band gap in HSE06 is 1.51 eV, and without phonons nothing is absorbed between the two.", "The transition across r²SCAN's least direct gap, at the zone-boundary point k = (1, 0, 0), is weak: its Kane energy 2|p|²/m is 0.07 eV, as a mean over polarisations. That is summed over the 2 transitions within about 0.03 eV of the lowest. The first transition at that point whose mean Kane energy is 1 eV or more lies 1.89 eV higher.", "Some polarisation reaches 1 per μm at 1.59 eV, and at 1.74 eV all of them do, a spread of 0.15 eV. The first polarisation lies nearly perpendicular to the ab plane and the last along b, 90° apart.", "Up to 9 eV, the mean ε₂, smoothed by 0.1 eV, has peaks of 4.5 at 2.8 eV, 5.8 at 4.4 eV and 6.3 at 5.2 eV.", "Light of 589 nm lies above the direct gap, so the index there is the real part of a complex one, which we haven't tested and which can change fast with the wavelength. The mean index rises by 0.0632 from 656 to 486 nm, for an Abbe number of 30.6, which doesn't count, since the crystal absorbs at or near those wavelengths.", "Sunlight (AM1.5G) offers 28.6 mA/cm² above the band gap of 1.51 eV, of which a film 500 nm thick on a mirror, with no reflection at its front, absorbs 24.9 by direct transitions. With only the radiative loss of a perfect absorber with that gap, a film's efficiency would be 27.7%. That is as uncertain as the absorption near the edge.", "The shift exceeds the gap that it corrects, so the strength of the absorption near the edge is uncertain. Where that absorption is strong, the index is uncertain too, even at long wavelengths. In a magnet one shift for all transitions is crude, and those within an ion's own shell, which colour many such crystals, are missing.", "The remaining notes are on the crystal's structure and ground state.", "Against the structure on which the magnetic orders were first compared, the lowest one's relaxation strains the crystal by up to 2.5% and shifts atoms by up to 0.14 Å.", "Without a U, the gap in r²SCAN of a compound with moments on an open d shell can be several times too narrow."]}, "run_times": {"this_property": ["HSE06 single point with band energies (26 atoms, 18 k-points, bands at 5 k-points, spin-polarised): 87 s on 16 vCPUs (AMD EPYC).", "r²SCAN single point with independent-particle optics (26 atoms, 96 k-points, 48-point k-mesh for the optics, 269 bands, k·p interpolation between the k-points, spin-polarised): 2.7 min on 16 vCPUs (AMD EPYC).", "r²SCAN single point with independent-particle optics (26 atoms, 96 k-points, 1 k-point for the optics, 105 empty bands, spin-polarised): 3.2 min on 16 vCPUs (AMD EPYC).", "Together these used 2.0 vCPU-hours."]}}